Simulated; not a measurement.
{"formula": "Ba6IrPt2Au", "space_group": "R3", "property": "Bader charges", "method": {"name": "r²SCAN, with Bader's analysis of the density", "program": "our DFT code", "known_error": "In our tests on over 100 crystals, our DFT code's and VASP's mean charges of an element differed by 0.01 e in the median, and by about 0.3 e at most, in perchlorates, where our DFT code's match a calculation with all the electrons."}, "notes": ["A Bader charge is not an oxidation state: in a salt it's usually smaller, and in an alloy it also counts how the atoms share the space.", "Our own script averages the atoms' charges, and gives any maximum of the density on a bond between two like atoms of a non-metal or metalloid to those atoms.", "Electrons between the atoms, as in an electride, count as an atom's unless the density has a maximum there.", "The values leave out spin–orbit coupling."], "caution": "The crystal's structure or ground state is in some doubt; see the notes after the results.", "values": {"mean_charges_e": {"Ba": 1.08, "Ir": -1.92, "Pt": -1.64, "Au": -1.3}, "mean_basin_volumes_Å3": {"Ba": 35.6, "Ir": 44.5, "Pt": 44.5, "Au": 47.8}}, "structure": {"cell": {"a": 7.836, "c": 22.261}, "sites": [["Ba", "9b", 0.0011, 0.3394, 0], ["Ba", "9b", 0.0162, 0.7033, 0.1737], ["Ir", "3a", 0, 0, 0.2597], ["Pt", "3a", 0, 0, 0.0787], ["Pt", "3a", 0, 0, 0.585], ["Au", "3a", 0, 0, 0.7614]], "relaxed_in": "r²SCAN", "starting_structure": "a calculated one from the Alexandria database"}, "ground_state": {"method": "r²SCAN", "program": "our DFT code", "energy_above_hull_meV_per_atom": 83, "magnetic_order": "ferromagnetic", "kind_of_order_is_decided_in_this_method": false}, "notes_on_the_results": {"notes": ["The remaining notes are on the crystal's structure and ground state.", "The magnetic order is undecided, since no order with opposed spins was tried. DFT often gives a metal weak moments that the real one lacks, so this one's may not be real."]}, "run_times": {"this_property": ["Our DFT code, r²SCAN single point with Bader charges (10 atoms, 245 k-points, spin-polarised): 2.7 min on 16 vCPUs (Intel Xeon)."]}}